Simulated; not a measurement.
{"formula": "LaGeBO5", "space_group": "P3_1", "property": "Bader charges", "method": {"name": "r²SCAN, with Bader's analysis of the density", "program": "our DFT code", "known_error": "In our tests on over 100 crystals, our DFT code's and VASP's mean charges of an element differed by 0.01 e in the median, and by about 0.3 e at most, in perchlorates, where our DFT code's match a calculation with all the electrons."}, "notes": ["Sites are numbered by element in the order of the structure's list, and are given only where an element's atoms differ by 0.05 e or more.", "A Bader charge is not an oxidation state: in a salt it's usually smaller, and in an alloy it also counts how the atoms share the space.", "Our own script averages the atoms' charges, and gives any maximum of the density on a bond between two like atoms of a non-metal or metalloid to those atoms.", "The remaining notes are on the crystal's structure and ground state.", "The gap in r²SCAN is typically 20 to 30% too narrow, by our tests."], "structure": {"cell": {"a": 7.016, "c": 6.867}, "sites": [["La", "3a", 0.0017, 0.4119, 0], ["Ge", "3a", 0.4207, 0.0059, 0.167], ["B", "3a", 0.0143, 0.8991, 0.9736], ["O", "3a", 0.0137, 0.057, 0.1101], ["O", "3a", 0.1395, 0.6126, 0.6729], ["O", "3a", 0.1549, 0.3479, 0.3452], ["O", "3a", 0.3268, 0.142, 0.3256], ["O", "3a", 0.5478, 0.3897, 0.6564]], "relaxed_in": "r²SCAN", "starting_structure": "a measured one from the Crystallography Open Database"}, "values": {"mean_charges_e": {"La": 2.29, "Ge": 2.45, "B": 2.44, "O": -1.44}, "charges_of_unlike_sites_e": {"O1": -1.63, "O2": -1.33, "O3": -1.45, "O4": -1.45, "O5": -1.32}, "mean_basin_volumes_Å3": {"La": 18.2, "Ge": 8.0, "B": 1.2, "O": 14.0}}, "ground_state": {"method": "r²SCAN", "program": "our DFT code", "energy_above_hull_meV_per_atom": 0, "magnetic_order": "none"}, "run_times": {"this_property": ["Our DFT code, r²SCAN single point with Bader charges (24 atoms, 150 k-points): 25 s on 16 vCPUs (AMD EPYC)."]}}